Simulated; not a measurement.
{"formula": "CsNpSeF2", "space_group": "Cmcm", "property": "relaxed structure and formation energy", "method": {"name": "r²SCAN+rVV10", "program": "dft", "known_error": "On compounds of Pa to Cm in our tests, with or without rVV10, it missed over 50 measured formation enthalpies by 0.07 to 0.08 eV per atom and 147 volumes by 2.2% on average."}, "notes": ["A learned potential took the relaxation's first steps, and DFT finished it. No distortion of lower symmetry was looked for, except any that an order of spins or orbitals brings, so the crystal may be unstable against one.", "The values with spin–orbit coupling rest on a further run, with no atom moved and the spins started along c. All the others leave it out. With Pa to Cm we haven't tested the coupling's effect on the formation energy against measurement, and it can differ much between functionals and between programs.", "The hull is built from a list of measured and predicted phases of these elements, in the same method. Most of those were relaxed by a learned potential and then loosely by DFT, which in a few left the potential's cell as it was.", "In our tests the cohesive energies of Th to Cm missed by up to 1 eV per atom.", "The formation energy is relative to bcc Cs, α-Np, trigonal Se and F₂ molecules.", "Our list of phases has no other structure of this formula, so none was compared.", "A partly filled 5f shell has several states in r²SCAN, and a calculation can end in one that is up to 0.1 eV per atom above the lowest, with another gap and another ranking of the magnetic orders.", "The moments on neptunium are the spins alone, without the orbital moment, which opposes the spin and is usually as large or larger. The real moments on neptunium, and their order, may be quite different, or they may vanish.", "Neptunium has no stable isotope, so this crystal is radioactive.", "r²SCAN+rVV10 can give a metal moments that are too large, or that the real one lacks, and can choose the wrong order."], "caution": "Some of these results are doubtful; see the notes after them.", "values": {"formation_energy_eV_per_atom": -2.931, "energy_above_hull_meV_per_atom": 66, "cohesive_energy_eV_per_atom": 4.96, "band_gap_eV": 0.0, "states_at_fermi_level_per_eV_per_atom": 0.04, "unenhanced_sommerfeld_coefficient_mJ_per_K2_per_mol_of_atoms": 0.09, "density_g_per_cm3": 6.29, "volume_Å3_per_atom": 25.72, "magnetic_order": "ferromagnetic", "kind_of_order_is_decided_in_this_method": false, "net_moment_μB_per_formula_unit": 4.0, "formation_energy_with_spin_orbit_eV_per_atom": -2.89, "band_gap_with_spin_orbit_eV": 0.0, "states_at_fermi_level_with_spin_orbit_per_eV_per_atom": 0.06, "dimensions_of_bonding": 3, "is_polar": false, "nearest_neighbours_Å": {"Np–F": 2.22, "Np–Se": 2.98, "Cs–F": 2.99}, "neighbours": {"Cs": "6 F (4 at 2.99 and 2 at 3.00 Å) and 3 Se (1 at 3.89 and 2 at 4.08 Å)", "Np": "2 F at 2.22 Å (180° apart) and 4 Se at 2.98 Å [NpF₂Se₄ octahedron]", "Se": "4 Np at 2.98 Å and 3 Cs (1 at 3.89 and 2 at 4.08 Å)", "F": "1 Np at 2.22 Å and 3 Cs (2 at 2.99 and 1 at 3.00 Å)"}, "lowest_mixture_of_other_formulas": [{"formula": "NpF3", "space_group": "P6_3cm", "share_of_atoms": 0.533, "formation_energy_eV_per_atom": -4.224, "structure_is_by_analogy": true}, {"formula": "CsNpSe2", "space_group": "P6_3/mmc", "share_of_atoms": 0.267, "formation_energy_eV_per_atom": -1.803, "structure_is_from": "Alexandria"}, {"formula": "Cs2Se", "space_group": "Pnma", "share_of_atoms": 0.2, "formation_energy_eV_per_atom": -1.319, "structure_is_from": "the Materials Project"}], "energy_above_that_mixture_meV_per_atom": 66}, "structure": {"cell": {"a": 4.203, "b": 14.764, "c": 8.291}, "sites": [["Cs", "4c", 0, 0.2641, 0.25], ["Np", "4a", 0, 0, 0], ["Se", "4c", 0, 0.5273, 0.25], ["F", "8f", 0, 0.1481, 0.5469]], "relaxed_in": "r²SCAN+rVV10", "before_relaxation": {"source": "a calculated one from the Alexandria database", "space_group": "Cmcm", "cell": {"a": 4.174, "b": 15.152, "c": 8.256}, "sites": [["Cs", "4c", 0, 0.2663, 0.25], ["Np", "4a", 0, 0, 0], ["Se", "4c", 0, 0.5222, 0.25], ["F", "8f", 0, 0.144, 0.5392]]}}, "notes_on_the_results": {"notes": ["The states at the Fermi level are averaged over about 0.1 eV. Its bands overlap so little that this average may be what gives it most of them, so they and the Sommerfeld coefficient are only rough.", "Through its 4 Se and 2 F, Np shares edges with 4 Np, and corners with 4 Np (Np–Se–Np 164°). That count leaves out Cs.", "The magnetic order is undecided, since the lowest states are too close to rank with confidence.", "Any gap is under 0.05 eV, as the valence and conduction bands touch or nearly do. They are at most 0.01 eV apart. r²SCAN puts the filled 5f levels of neptunium too high and the empty ones too low, which can close a gap, and then makes its magnetic order unreliable. Such salts are usually insulators, so the real crystal may well have a gap.", "With spin–orbit coupling it has no gap, as the valence and conduction bands, of both spins together, touch."]}, "run_times": {"relaxation_and_ground_state": ["The learned potential PET-OMat, first guess at the structure, which DFT may not use (10 atoms): 8 s on 4 vCPUs (Intel Xeon).", "r²SCAN+rVV10 single point, 7 runs (spin-polarised): from 24 s (10 atoms, 48 k-points, light settings) to 16 min (20 atoms, 24 k-points, light settings) on 4 vCPUs, summing to 27 min.", "r²SCAN+rVV10 single point, 6 runs (spin-polarised): from 31 s (20 atoms, 24 k-points, light settings) to 11 min (20 atoms, 80 k-points) on 16 vCPUs, summing to 18 min.", "r²SCAN+rVV10 relaxation, with its SCF unconverged (10 atoms, 80 k-points, spin-polarised): 1.8 min on 16 vCPUs (Intel Xeon).", "r²SCAN+rVV10 relaxation, 2 runs (10 atoms, spin-polarised): 2.2 min (160 k-points, 4 steps) and 9.4 min (80 k-points, 6 steps) on 16 vCPUs (Intel Xeon).", "r²SCAN+rVV10 single point with band energies, 7 runs (10 atoms, 160 k-points, spin-polarised): from 2.3 min to 3.4 min (both of those: bands at 5 k-points) on 16 vCPUs (Intel Xeon), summing to 19 min.", "r²SCAN+rVV10 single point with density of states (10 atoms, 80 k-points, 640-point k-mesh for the density of states, spin-polarised): 1.8 min on 16 vCPUs (Intel Xeon).", "r²SCAN+rVV10+SOC single point with density of states (10 atoms, 80 k-points, 640-point k-mesh for the density of states): 17 min on 16 vCPUs (Intel Xeon).", "r²SCAN+rVV10+SOC single point with band energies, 2 runs (10 atoms, 80 k-points): 20 min (with a search for the band edges over many further k-points) and 22 min (bands at 13 k-points) on 16 vCPUs (Intel Xeon).", "Together these used 32 vCPU-hours."]}}